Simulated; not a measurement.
{"formula": "GaMo4S8", "space_group": "F-43m", "property": "the paramagnet's gap, local moments and mass enhancement, from its d electrons' repulsion", "method": {"name": "DFT+DMFT, starting from the crystal as relaxed in r²SCAN", "program": "w2dynamics 1.1.5; Quantum ESPRESSO 7.5; TRIQS 4.0.2", "settings": {"double_counting": "following", "bands": "pbesol", "kelvin": 600, "anion_u": true}, "run_in": "PBEsol+DMFT at 600 K", "by_quantity": ["band gap, Sommerfeld coefficient: PBEsol+DMFT at 600 K, paramagnetic"], "in_general": "Dynamical mean-field theory solves open d shells' density–density repulsion by quantum Monte Carlo, without magnetic order, spin–orbit coupling or correlations between atoms. It starts from DFT, with a fixed U lowering anions' p levels. U is from linear response (±0.5 eV), and J 70% of the atom's. Gaps are mostly within 1 eV of measurement (Fe₂O₃'s is nearly doubled), γ within about threefold. Some Mott insulators stay metallic. This calculation starts from PBEsol's bands. In our tests its gaps on r²SCAN's and PBEsol's bands differed by up to about 0.8 eV, either way. On r²SCAN's its γ was lower in 9 of 10 metals, typically by 15%, and so further below measurement in 8. On r²SCAN's bands over a third of the high-spin oxides of Mn, Fe and Co didn't settle, and so got no values. On PBEsol's, the fluoride MnF₂'s gap is 2 to 4 eV too narrow. Quantum ESPRESSO gives the bands and U. TRIQS gives the orbitals and lattice sums, and w2dynamics the Monte Carlo, which TRIQS repeats. Our own scripts run the loop, fit the self-energy, and derive gaps, masses and γ.", "caveats": ["Peaks that lie over 1 eV away are rough, and may merge.", "A broad band may give none, though it holds many states. A lasting moment is the square root of the spin's correlation over an imaginary time of ħ/2kT.", "Hund's coupling, the double counting and the use of a U on anions were chosen here to suit measured gaps, masses and heat capacities, perhaps including this crystal's."]}, "notes": ["DFT+DMFT of the paramagnet at 600 K, by w2dynamics and TRIQS on Quantum ESPRESSO's PBEsol bands without spin. The p levels are lowered by a fixed U, from linear response in other compounds: 3 eV on S. The d shells have U from linear response and J at 70% of the free atom's: 3.3 and 0.53 eV for Mo."], "values": {"paramagnet's_state_by_DMFT_(insulator_semimetal_bad_metal_damped_metal_or_Fermi_liquid)": "Fermi liquid", "paramagnet's_gap_by_DMFT_in_eV": 0, "magnetic_ions'_share_of_the_states_at_the_poorer_edge_of_the_gap_by_DMFT_taken_as_0_if_there_is_no_gap_or_a_wide_band_sets_it_in_%": 0, "mass_enhancement_by_DMFT": 1.2, "electronic_heat_capacity_coefficient_γ_by_DMFT_per_formula_unit_in_mJ/(mol_K²)": 55.6, "paramagnet's_largest_lasting_local_moment_along_one_axis_by_DMFT_in_μB": 0.2, "largest_instantaneous_local_moment_along_one_axis_by_DMFT_in_μB": 1.71}, "structure": {"cell": {"a": 9.79}, "sites": [["Ga", "4a", 0, 0, 0], ["Mo", "16e", 0.3984, 0.3984, 0.3984], ["S", "16e", 0.135, 0.135, 0.135], ["S", "16e", 0.6331, 0.6331, 0.6331]], "relaxed_in": "r²SCAN", "starting_structure": "a measured one from the Crystallography Open Database"}, "notes_on_the_results": {"notes": ["The paramagnet has no gap. Within a few kT of the Fermi level it has 0.70 states per eV per atom, against 0.80 in the bands. Its quasiparticles are 1.17 times as heavy as band electrons. Without that mass, but shifted by the self-energy and interpolated onto a finer mesh, their bands would have 1.55 states per eV per atom over about 0.1 eV at the Fermi level, or 20.2 per formula unit. With the mass, that gives a γ of 55.6 mJ/(mol K²) per formula unit, or 4.3 per atom, to which phonons would add. Those shifted bands' states are 81% Mo d, and the mass is the mean over them of each orbital's own, which is 1 − Im Σ/ω at the first Matsubara frequency, with 1 for the rest. With neither the mass nor the shift, the same sum gives 20.0 states per eV per formula unit, and a γ of 47.1. The quasiparticles are long-lived, with no lasting moment of over 1.0 μB, so it is a Fermi liquid. Their scattering rate, as a half-width, is 0.2 kT. Extrapolated to zero frequency, −Im Σ keeps 48% of its value at the first Matsubara frequency. They count as short-lived beyond 50%, if that rate is also over 0.5 kT.", "Mo's d shell holds 4.96 electrons with its share of the bonds (5.00 in the bands), and that number fluctuates by ±1.11. Electrons in each orbital, lowest level first, with its mass enhancement: t₂g 1.17 (1.19) × 2; t₂g 1.18 (1.24); eg 0.72 (1.08) × 2.", "Mo's moment is 1.71 μB at any instant, as a root mean square along one axis, and 0.24 μB of that lasts rather than being screened. Independent electrons with these occupations would have 1.54 μB at any instant. Its d states peak at about −3.4, −1.0, −0.2 and +2.0 eV from the Fermi level. Peaks that lie over 1 eV away are rough, and may merge. A broad band may give none, though it holds many states. A lasting moment is the square root of the spin's correlation over an imaginary time of ħ/2kT. In a Fermi liquid it shrinks on cooling, and under about 0.15 μB it can't be told from zero."]}, "run_times": {"this_calculation": ["Quantum ESPRESSO, DFPT@PBEsol linear-response Hubbard U with its ground state (13 atoms, 1 perturbed atom, coarse k- and q-meshes): 53 s on 16 vCPUs (AMD EPYC)."]}}